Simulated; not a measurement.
{"material": "amorphous La₉₀Zr₁₀ oxynitride with 39% N", "nominal_atomic_percent": {"La": 39.18, "N": 22.02, "O": 34.44, "Zr": 4.35}, "how_its_cells_were_made": "The learned potential PET-MAD-S 1.6 cooled 6 melts of about 101 atoms (starting temperature 3800 to 4100 K) at 83 to 270 K/ps, with its pressure corrected to DFT's, to 45% of their starting temperature, and then to 300 K in a few ps. VASP, in r²SCAN+rVV10 without spin, then relaxed each glass's atoms and volume at 0 K. Springs kept the hot anions from pairing. So fast a quench leaves more disorder than a real glass has, and the composition may really crystallise or unmix.", "cells": 6, "density": {"method": "The volume that VASP's r²SCAN+rVV10 gave after the learned potential's quench.", "known_error": "It was 4% from the measured density (root mean square) in 45 oxide glasses and dense films.", "g_per_cm3": 6.02}, "thermal_conductivity": {"method": "Calculated by the harmonic theory of Allen and Feldman, in r²SCAN+rVV10 without spin, by our plane-wave PAW DFT code. That relaxed each cell's atoms again at its volume, to 0.003 eV/Å, and found its force constants by perturbation theory, at 500 eV and Γ. They were interpolated to 4×4×4 wavevectors, with the long-ranged forces of the Born charges. A mode's diffusivity sums its couplings to the others by the heat flux, and we gave that sum's delta function a Gaussian's standard deviation of 0.72 to 0.78 meV, which is four spacings of the lower half of the modes. The modes have Bose–Einstein statistics, and the structure is frozen at every temperature. Anharmonicity, the long free paths of sound waves, any electrons' heat and a film's interfaces are left out.", "known_error": "It usually reads low, and it failed its check on films. For about 55 bulk oxide glasses at room temperature, it gave a median 0.8 of the measured value, and 0.65 to 1.1 for eight in ten. About a quarter of those were measured as diffusivities, which we multiplied by our own heat capacities. For 19 oxide and nitride films the median was 0.8 too, but that range was 0.5 to 1.6, and it predicted the changes between one laboratory's films no better than assuming none. In–Zn and In–Ga–Zn oxides read 0.45 to 0.75, and no oxide of Hf or Zr could be checked. Other temperatures are nearly unchecked, and the cold values can be much lower still, as Si₃N₄'s was at 100 K.", "numerical_tests": "In tests on three to fourteen oxide cells each, other k-points, a higher cutoff or HSE06 moved the value at 300 K by under 2%. Twice the atoms moved Al₂O₃'s by 2%, and SiO₂'s by −1 ± 8%. VASP's force constants, with our own sum, agreed within 3% in two cells.", "cautions": ["Some of these results are doubtful; see the notes after them."], "at_300_k_w_per_m_k": 0.681, "its_standard_error_over_the_cells": 0.005, "by_cell_at_300_k_w_per_m_k": {"1": 0.676, "2": 0.699, "3": 0.682, "4": 0.678, "5": 0.665, "6": 0.688}, "thermal_diffusivity_at_300_k_mm2_per_s": 0.355, "by_temperature_w_per_m_k": {"100 K": 0.416, "150 K": 0.531, "200 K": 0.604, "250 K": 0.651, "300 K": 0.681, "400 K": 0.717, "500 K": 0.736, "600 K": 0.746}, "notes_on_the_results": {"cautions": ["In cells 5 and 6, the Bragg reflections are near or over our limit for a glass, so there may be some crystalline order."]}}, "minimum_thermal_conductivity": {"method": "Cahill and Pohl's formula, for comparison, with the speeds of sound from Voigt's averages of VASP's r²SCAN+rVV10 elastic constants. For those a learned potential proposed how the ions follow a strain.", "known_error": "For about 75 oxides and nitrides, the value at 300 K was a median 1.0 times the measured one, and 0.7 to 1.6 for eight in ten. Such cells' Young's moduli average about a fifth under the measured ones, so the speeds are probably a tenth low.", "longitudinal_and_transverse_speeds_km_per_s": [4.16, 2.08], "at_300_k_w_per_m_k": 0.62, "at_high_temperature_w_per_m_k": 0.66}, "thermodynamics": {"method": "Our harmonic sums over the same r²SCAN+rVV10 modes of our DFT code, at constant volume.", "known_error": "They weren't checked against measurements. They leave out anharmonicity, expansion, the glass transition and the configurational entropy.", "heat_capacity_j_per_g_k": {"100 K": 0.171, "150 K": 0.234, "200 K": 0.275, "250 K": 0.301, "300 K": 0.319, "400 K": 0.34, "500 K": 0.35, "600 K": 0.357}, "vibrational_entropy_at_300_k_j_per_k_and_mole_of_atoms": 27.4, "zero_point_energy_mev_per_atom": 47.9}, "vibrations": {"method": "Our sums over the same harmonic r²SCAN+rVV10 modes and Allen–Feldman diffusivities of our DFT code, with the cells pooled. A participation ratio is 1 where all atoms share a mode's energy equally.", "known_error": "They weren't checked against measurements. In four cells of various glasses, VASP's wavenumbers agreed within about 5 cm⁻¹ (root mean square). So small a cell describes the lowest band poorly, and overstates a localised mode's participation ratio.", "columns": ["per cent of the modes", "their mean diffusivity in mm²/s", "per cent of the conductivity at 300 K", "their mean participation ratio at Γ", "per cent of the infrared intensity at Γ, by the Born charges of every cell"], "by_wavenumber_per_cm": {"0 to 50": [4.2, 0.682, 9.4, 0.26, 0.3], "50 to 100": [13.4, 0.485, 21.2, 0.29, 1.4], "100 to 150": [14.3, 0.408, 18.6, 0.32, 3.6], "150 to 200": [12.0, 0.301, 11.2, 0.38, 8.7], "200 to 250": [9.8, 0.243, 7.1, 0.34, 15.0], "250 to 300": [10.5, 0.292, 8.7, 0.32, 23.4], "300 to 350": [10.0, 0.3, 8.1, 0.31, 20.0], "350 to 400": [7.1, 0.254, 4.6, 0.27, 9.3], "400 to 450": [3.7, 0.27, 2.3, 0.25, 5.0], "450 to 500": [4.4, 0.346, 3.3, 0.29, 4.8], "500 to 550": [4.5, 0.333, 3.0, 0.25, 3.0], "550 to 600": [3.1, 0.297, 1.7, 0.17, 2.7], "600 to 650": [1.6, 0.261, 0.7, 0.1, 1.8], "650 to 700": [0.6, 0.037, 0.0, 0.04, 0.3], "700 to 750": [0.6, 0.02, 0.0, 0.03, 0.5], "750 to 800": [0.1, 0.021, 0.0, 0.03, 0.1]}}, "dielectric_response": {"method": "Perturbation theory in r²SCAN+rVV10 by our DFT code, on a shifted 2×2×2 mesh, with the ions' part from the harmonic modes at Γ. One soft mode can dominate that part in a cell, so these are medians over every cell.", "known_error": "These weren't themselves checked against measurements. In 356 oxide cells both constants were a median 2% above those of a method in VASP, whose static constant erred by about 25% against measured oxides. That one was 1.6 to 1.8 times too high for five of nine films with much La or Zr, and only 0.4 to 0.6 of the four highest measured constants, those of Nb₂O₅, SrTa₂O₆, LaLuO₃ and a bismuth borate.", "electronic_dielectric_constant": 5.56, "static_dielectric_constant": 27.3, "mean_born_charges_e": {"La": 3.96, "N": -3.44, "O": -2.81, "Zr": 3.93}}, "notes_on_the_results": {"remarks": ["2 of the 6 melts showed Bragg peaks at first, and ended amorphous only when cooled again, faster."]}, "run_times": ["r²SCAN+rVV10 relaxation, perturbation theory with a field and Allen–Feldman sums in our DFT code, 6 runs (99 to 103 atoms): 799 to 919 s each on 16 vCPUs (AMD EPYC)."]}